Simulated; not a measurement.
{"formula": "YRhAl2", "space_group": "Cmcm", "property": "electric field gradients and quadrupole couplings", "method": {"name": "r²SCAN", "program": "dft", "known_error": "In our tests on 74 crystals, 83 quadrupole couplings of various elements lay typically 10% from the measured ones, and within 25% four times in five, though small ones can be far off."}, "notes": ["The gradients are for atoms at rest. Vzz is the tensor's principal value of largest size. A coupling is the size of eQVzz/h, for the isotope's tabulated quadrupole moment Q (Stone, IAEA, INDC(NDS)-0833, 2021)."], "caution": "Some of these results are doubtful; see the notes after them.", "values": {"sites": {"Y": {"Vzz_1e21_V_per_m2": -8.25, "asymmetry": 0.82}, "Rh": {"Vzz_1e21_V_per_m2": 5.16, "asymmetry": 0.67}, "Al": {"Vzz_1e21_V_per_m2": 2.28, "asymmetry": 0.22, "Vzz_axis": "at 64° to its shortest bond (to Rh)", "isotope": "27Al", "quadrupole_coupling_size_MHz": 8.1, "highest_NQR_line_MHz": 2.41}}}, "structure": {"cell": {"a": 4.182, "b": 10.115, "c": 7.116}, "sites": [["Y", "4c", 0, 0.0634, 0.25], ["Rh", "4c", 0, 0.7862, 0.25], ["Al", "8f", 0, 0.3434, 0.0558]], "relaxed_in": "r²SCAN", "starting_structure": "a calculated one from the Open Quantum Materials Database"}, "ground_state": {"method": "r²SCAN", "program": "dft", "energy_above_hull_meV_per_atom": 13, "magnetic_order": "none"}, "notes_on_the_results": {"notes": ["By Löwdin's projections, Al's p orbital along the axis of Vzz holds 0.73 electrons, and the two across it 0.78 each on average. These counts move charge from anions to cations, so they compare only between sites with like neighbours, and to about 0.03 electron. In our tests an imbalance of under 0.2 electron followed the gradient poorly.", "At Y and Rh, a coarser mesh of k-points may change the gradient by up to a quarter, or by 0.04 × 10²¹ V/m² where it is small.", "Where the asymmetry is near 1, Vzz's sign and axis say little."]}, "run_times": {"this_property": ["r²SCAN single point with electric field gradients, 2 runs (8 atoms): 9 s (1,344 k-points) and 15 s (2,700 k-points) on 16 vCPUs (AMD EPYC).", "r²SCAN single point (8 atoms, 600 k-points): 18 s on 4 vCPUs (AMD EPYC).", "Together these used 7.6 vCPU-minutes."]}}